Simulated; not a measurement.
{"formula": "Zr2GeSi", "space_group": "Amm2", "property": "band gap", "method": {"name": "HSE06, without phonons or spin–orbit coupling", "program": "dft", "known_error": "In our tests HSE06 closed several narrow gaps, of up to 0.3 eV, and an optical one of 0.75 eV. A zero can also be false where the real crystal has a lower symmetry."}, "caution": "The crystal's structure or ground state is in some doubt; see the notes after the results.", "values": {"band_gap_eV": 0.0}, "structure": {"cell": {"a": 3.805, "b": 3.801, "c": 10.041}, "sites": [["Zr", "2a", 0, 0, 0], ["Zr", "2b", 0.5, 0, 0.2891], ["Ge", "2a", 0, 0, 0.725], ["Si", "2b", 0.5, 0, 0.56]], "relaxed_in": "r²SCAN", "starting_structure": "a calculated one from the Alexandria database"}, "ground_state": {"method": "r²SCAN", "program": "dft", "energy_above_hull_meV_per_atom": 17, "band_gap_eV": 0.0, "magnetic_order": "none"}, "notes_on_the_results": {"notes": ["The remaining notes are on the crystal's structure and ground state.", "The crystal lies 17 meV per atom above another structure of this formula, one from OQMD in space group P2_1/m."]}, "run_times": {"this_property": ["HSE06 single point with band energies (4 atoms, 300 k-points, bands at 9 k-points): 26 s on 16 vCPUs (Intel Xeon)."]}}